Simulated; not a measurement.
{"formula": "KMgAuTe2", "space_group": "Cmme", "property": "spin–orbit splittings at the band edges", "method": {"name": "r²SCAN with spin–orbit coupling", "program": "dft", "known_error": "In our tests on 11 semiconductors with no atom heavier than tellurium, r²SCAN's split-off energies were typically 5% under the measured ones (in Carrier and Wei, arXiv:cond-mat/0403409), while its gaps are usually too narrow, and its spin splittings have had only one test against measurement (Sakano et al., arXiv:1205.3005)."}, "notes": ["The bands, and so the gap, were made self-consistent with spin–orbit coupling, with no atom moved.", "The crystal has an inversion, which with time reversal keeps every level twofold, so no band's spins are split.", "Coordinates of k are in the reciprocal axes of the conventional cell.", "The remaining notes are on the crystal's structure and ground state.", "The gap in r²SCAN+rVV10 is typically 20 to 30% too narrow, by our tests.", "With spin–orbit coupling a gap in r²SCAN+rVV10 is usually too narrow, so it needn't be nearer the real one than the gap without."], "values": {"r²SCAN_gap_without_the_coupling_eV": 2.26, "r²SCAN_gap_with_the_coupling_eV": 2.08, "valence_top_at": "near k = (0.17, 1, 0.5)", "conduction_bottom_at": "near k = (0, 0, 0.08)", "valence_spin_splitting_meV": 0, "valence_spin_splitting_coefficient_α_eV_Å": 0, "conduction_spin_splitting_meV": 0, "conduction_spin_splitting_coefficient_α_eV_Å": 0}, "structure": {"cell": {"a": 6.665, "b": 15.199, "c": 6.339}, "sites": [["K", "4g", 0, 0.25, 0.2796], ["Mg", "4a", 0.25, 0, 0], ["Au", "4d", 0, 0, 0.5], ["Te", "8m", 0, 0.1212, 0.7858]], "relaxed_in": "r²SCAN+rVV10", "starting_structure": "a calculated one from the Alexandria database"}, "ground_state": {"method": "r²SCAN+rVV10", "program": "dft", "energy_above_hull_meV_per_atom": 37, "magnetic_order": "none"}, "notes_on_the_results": {"notes": ["Without the coupling, neither edge is a threefold level that lies clear of the other bands, so no split-off energy is given."]}, "run_times": {"this_property": ["r²SCAN single point, 2 runs (10 atoms): 15 s (36 k-points) and 23 s (120 k-points) on 4 vCPUs (Intel Xeon).", "r²SCAN single point with band energies, 3 runs (10 atoms, 36 k-points): from 10 s (bands at 7 k-points) to 24 s (bands at 51 k-points) on 4 vCPUs (Intel Xeon), summing to 51 s.", "r²SCAN+SOC single point with band energies (10 atoms, 36 k-points, with a search for the band edges over many further k-points): 15 s on 16 vCPUs (Intel Xeon).", "Together these used 9.9 vCPU-minutes."]}}